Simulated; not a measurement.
{"formula": "Y2RuAl3", "space_group": "P6_3/mmc", "property": "relaxed structure and formation energy", "method": {"name": "r²SCAN", "program": "dft", "known_error": "On alloys and other crystals with few anions or none in our tests, it missed measured formation enthalpies by 0.05 eV per atom and volumes by 1.5% on average. Its competing phases and elements may have used one too. Put on one zero, their energies agreed within 0.13 meV per atom in nine of ten, but about one magnetic run in fifty ended in another state."}, "notes": ["A learned potential took the relaxation's first steps, and DFT finished it. No distortion of lower symmetry was looked for, except any that an order of spins or orbitals brings, so the crystal may be unstable against one.", "The hull is built from a list of measured and predicted phases of these elements, in the same method. Most of those were relaxed by a learned potential and then loosely by DFT, which in a few left the potential's cell as it was.", "In our tests the cohesive energies of 22 transition metals missed by 0.4 eV per atom on average, and a compound carries its elements' errors in proportion.", "The states at the Fermi level are averaged over about 0.1 eV.", "The formation energy is relative to hcp Y (ferromagnetic in r²SCAN, unlike the real metal; the moments lower it by about 40 meV per atom), hcp Ru and fcc Al.", "Our list of phases has no other structure of this formula, so none was compared."], "structure": {"cell": {"a": 5.502, "c": 8.778}, "sites": [["Y", "4f", "1/3", "2/3", 0.0541], ["Ru", "2a", 0, 0, 0], ["Al", "6h", 0.8384, 0.6768, 0.25]], "relaxed_in": "r²SCAN", "before_relaxation": {"source": "a calculated one from the Alexandria database", "space_group": "P6_3/mmc", "cell": {"a": 5.518, "c": 8.806}, "sites": [["Y", "4f", "1/3", "2/3", 0.0548], ["Ru", "2a", 0, 0, 0], ["Al", "6h", 0.8379, 0.6758, 0.25]]}}, "values": {"formation_energy_eV_per_atom": -0.673, "energy_above_hull_meV_per_atom": 0, "cohesive_energy_eV_per_atom": 4.89, "band_gap_eV": 0.0, "states_at_fermi_level_per_eV_per_atom": 0.46, "unenhanced_sommerfeld_coefficient_mJ_per_K2_per_mol_of_atoms": 1.09, "density_g_per_cm3": 5.19, "volume_Å3_per_atom": 19.18, "magnetic_order": "none", "dimensions_of_bonding": 3, "is_polar": false, "nearest_neighbours_Å": {"Al–Al": 2.67, "Ru–Al": 2.68, "Y–Al": 3.13}, "neighbours": {"Y": "9 Al (3 at 3.13 and 6 at 3.24 Å), 3 Ru at 3.21 Å and 4 Y (3 at 3.32 and 1 at 3.44 Å)", "Ru": "6 Al at 2.68 Å and 6 Y at 3.21 Å [icosahedron]", "Al": "4 Al (2 at 2.67 and 2 at 2.83 Å), 2 Ru at 2.68 Å and 6 Y (2 at 3.13 and 4 at 3.24 Å) [icosahedron]"}, "lowest_mixture_of_other_formulas": [{"formula": "Y6Ru5Al7", "space_group": "P6_3/mcm", "share_of_atoms": 0.6, "formation_energy_eV_per_atom": -0.647, "structure_is_by_analogy": true}, {"formula": "YAl2", "space_group": "Fd-3m", "share_of_atoms": 0.4, "formation_energy_eV_per_atom": -0.581, "structure_is_from": "the Materials Project"}], "energy_above_that_mixture_meV_per_atom": -53}, "notes_on_the_results": {"notes": ["The relaxed crystal is itself among the listed phases, one built by analogy with a form of Sc₂RuAl₃.", "No lower state came from starting with parallel or opposed spins."]}, "run_times": {"relaxation_and_ground_state": ["The learned potential PET-MAD, first guess at the structure, which DFT may not use (12 atoms): 10 s on 4 vCPUs (AMD EPYC).", "r²SCAN single point, 10 runs (12 atoms): from 8 s (196 k-points, light settings) to 24 s (196 k-points, spin-polarised, light settings) on 4 vCPUs (AMD EPYC), summing to 2.5 min.", "r²SCAN single point, 2 runs (24 atoms, 96 k-points, spin-polarised, light settings): 20 to 29 s each on 16 vCPUs (AMD EPYC).", "r²SCAN relaxation (12 atoms, 245 k-points, 5 steps): 8 s on 16 vCPUs (AMD EPYC).", "r²SCAN single point with band energies (12 atoms, 245 k-points, bands at 95 k-points): 8 s on 16 vCPUs (AMD EPYC).", "Together these used 28 vCPU-minutes."]}}